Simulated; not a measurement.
{"formula": "CsO2", "space_group": "Immm", "property": "relaxed structure and ground state", "method": {"name": "r²SCAN0", "program": "dft", "in_general": "The crystal is relaxed with density functional theory in a plane-wave PAW code, using r²SCAN0, a hybrid of r²SCAN with a quarter of exact exchange, with spin. DFT starts from a learned potential's guess (PET-MAD or PET-OMat) where that lies near the starting structure, and from the starting structure too where the guess goes far. A few collinear magnetic orders are tried wherever a moment survives, and the relaxation keeps the starting symmetry unless such an order lowers it. All this is at 0 K, for perfectly ordered crystals, without zero-point energy, spin–orbit coupling, a Hubbard U or long-range dispersion forces. Here r²SCAN relaxes each crystal first and searches its magnetic orders. r²SCAN0 then relaxes it again on a coarser k-mesh, and its energy is corrected to the usual mesh by the change that r²SCAN shows between the two. In HSE06, where we tested it, that leaves an error of about 2 meV per atom in an insulator, and up to 20 in a metal. Where both functionals give a crystal no moments and a gap of over 0.15 eV, and r²SCAN shows that the coarser mesh displaces its structure, that is corrected in the same way."}, "values": {"volume_Å3_per_atom": 23.46, "density_g_per_cm3": 3.89, "formation_energy_eV_per_atom": -0.918, "band_gap_eV": 3.42, "least_direct_gap_eV": 3.68, "magnetic_order": "antiferromagnetic", "net_spin_moment_μB_per_formula_unit": 0.0, "largest_atomic_spin_moment_μB": 0.32}, "structure": {"cell": {"a": 4.144, "b": 4.609, "c": 7.37}, "sites": [["Cs", "2a", 0, 0, 0], ["O", "4i", 0, 0, 0.4113]], "relaxed_in": "r²SCAN0", "starting_structure": "a calculated one from the Materials Project", "before_relaxation": {"space_group": "I4/mmm", "cell": {"a": 4.366, "c": 7.254}, "sites": [["Cs", "2a", 0, 0, 0], ["O", "4e", 0, 0, 0.4077]]}}, "notes_on_the_results": {"notes": ["Relaxed CsO₂: space group Immm, 3 atoms in the primitive cell, 23.46 Å³ per atom, 3.89 g/cm³", "The crystal began in space group I4/mmm with 3 atoms in the primitive cell, and lost some of that symmetry.", "Neighbours: Cs has 10 O (2 at 3.03 and 8 at 3.17 Å). O has 1 O at 1.31 Å and 5 Cs (1 at 3.03 and 4 at 3.17 Å).", "Formation energy: −0.918 eV per atom, from bcc Cs (space group Im-3m) and O₂ molecules.", "Magnetism: antiferromagnetic, with no net moment. Spins are parallel out to 1.31 Å, and opposed in half of the O–O pairs at 3.91 Å and in none at 4.14 Å. The moments within atomic spheres, whose radii are about 0.4 of each atom's shortest bond and so grow with it, are O ±0.32 μB. r²SCAN searched the magnetic orders from six collinear starts, and its best with opposed spins was then relaxed in r²SCAN0, as were parallel spins. In r²SCAN0 it lies 312 meV per O below them, give or take 30 on these k-meshes. Only one of the two has a gap, so they may differ in the state of their orbitals and not just in the coupling of their spins. r²SCAN ranked the orders without a gap, which changes the couplings, so an order that wasn't tried in r²SCAN0 may lie lower. So that difference isn't given as the energy between orders. In r²SCAN itself, the best order with opposed spins lies 9.6 meV per O above parallel spins.", "r²SCAN had relaxed the crystal to 23.13 Å³ per atom.", "Band gap (r²SCAN0): 3.42 eV, indirect. The least direct gap is 3.68 eV. That is in the zone of the magnetic cell, which is twice as large as the crystal's primitive cell and folds its bands. On this structure r²SCAN's gap is 0.51 eV, and its least direct gap is 0.77 eV."]}, "run_times": {"this_calculation": ["r²SCAN single point, 11 runs: from 3 s (3 atoms, 245 k-points, light settings) to 41 s (3 atoms, 15×15×15 k-mesh, spin-polarised) on 4 vCPUs (Intel Xeon), summing to 2.1 min.", "r²SCAN single point, 3 runs (spin-polarised): from 6 s (6 atoms, 720 k-points) to 32 s (6 atoms, 1,728 k-points) on 16 vCPUs (AMD EPYC), summing to 53 s.", "r²SCAN relaxation (3 atoms, 600 k-points, spin-polarised, 5 steps): 45 s on 4 vCPUs (Intel Xeon).", "r²SCAN relaxation, 4 runs (spin-polarised): from 9 s (6 atoms, 288 k-points, 2 steps) to 26 s (6 atoms, 288 k-points, 10 steps) on 16 vCPUs (AMD EPYC), summing to 61 s.", "r²SCAN0 single point, 3 runs (spin-polarised): from 80 s (3 atoms, 8×8×8 k-mesh) to 5.1 min (6 atoms, 256 k-points) on 16 vCPUs (AMD EPYC), summing to 8.0 min.", "r²SCAN0 relaxation, 3 runs (spin-polarised): from 3.0 min (3 atoms, 8×8×8 k-mesh, 5 steps) to 34 min (6 atoms, 256 k-points, 10 steps) on 16 vCPUs, summing to 44 min.", "r²SCAN single point with band energies, 3 runs (6 atoms, 720 k-points, spin-polarised): from 10 s (bands at 273 k-points) to 12 s (bands at 35 k-points) on 16 vCPUs (AMD EPYC), summing to 32 s.", "r²SCAN0 single point with band energies (6 atoms, 64 k-points, bands at 2 k-points, spin-polarised): 63 s on 16 vCPUs (Intel Xeon).", "Together these used 15 vCPU-hours."]}}